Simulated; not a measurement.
{"formula": "BaUZrO6", "space_group": "P-31c", "property": "relaxed structure and formation energy", "method": {"name": "r²SCAN", "program": "dft", "known_error": "On compounds of Pa to Cm in our tests, with or without rVV10, it missed over 50 measured formation enthalpies by 0.07 to 0.08 eV per atom and 147 volumes by 2.2% on average. Its competing phases and elements may have used any of our builds. Put on one zero, their energies agreed within 0.13 meV per atom in nine of ten, but about one magnetic run in fifty ended in another state."}, "notes": ["A learned potential took the relaxation's first steps, and DFT finished it. No distortion of lower symmetry was looked for, except any that an order of spins or orbitals brings, so the crystal may be unstable against one.", "The values with spin–orbit coupling rest on a further run, with no atom moved. All the others leave it out. With Pa to Cm we haven't tested the coupling's effect on the formation energy against measurement, and it can differ much between functionals and between programs.", "The hull is built from a list of measured and predicted phases of these elements, in the same method. Most of those were relaxed by a learned potential and then loosely by DFT, which in a few left the potential's cell as it was.", "In our tests the cohesive energies of 22 transition metals missed by 0.4 eV per atom on average, and a compound carries its elements' errors in proportion.", "In our tests the cohesive energies of Th to Cm missed by up to 1 eV per atom.", "The formation energy is relative to bcc Ba, α-U, ω-Zr (lower in r²SCAN than its usual form) and O₂ molecules.", "Our list of phases has no other structure of this formula, so none was compared.", "Uranium has no stable isotope, so this crystal is radioactive.", "Where empty 5f levels set the gap, that in r²SCAN can be far narrower than a hybrid functional's, and we haven't tested it against measurement.", "With spin–orbit coupling a gap in r²SCAN is usually too narrow, so it needn't be nearer the real one than the gap without."], "values": {"formation_energy_eV_per_atom": -3.47, "energy_above_hull_meV_per_atom": 74, "cohesive_energy_eV_per_atom": 6.83, "band_gap_eV": 2.5, "gap_is_direct": false, "least_direct_gap_eV": 2.55, "density_g_per_cm3": 6.0, "volume_Å3_per_atom": 17.3, "magnetic_order": "none", "formation_energy_with_spin_orbit_eV_per_atom": -3.499, "band_gap_with_spin_orbit_eV": 2.18, "least_direct_gap_with_spin_orbit_eV": 2.21, "dimensions_of_bonding": 3, "is_polar": false, "nearest_neighbours_Å": {"U–O": 2.08, "Zr–O": 2.1, "Ba–O": 2.74}, "neighbours": {"Ba": "6 O at 2.74 Å [BaO₆ octahedron]", "U": "6 O at 2.08 Å [UO₆ octahedron, angles 77 to 96°]", "Zr": "6 O at 2.10 Å [ZrO₆ octahedron, angles 76 to 96°]", "O": "1 U at 2.08 Å, 1 Zr at 2.10 Å and 1 Ba at 2.74 Å"}, "shortest_distances_of_other_pairs_Å": {"U–Zr": 3.29}, "lowest_mixture_of_other_formulas": [{"formula": "BaUO4", "space_group": "Pbcm", "share_of_atoms": 0.667, "formation_energy_eV_per_atom": -3.444, "structure_is_from": "the Materials Project"}, {"formula": "ZrO2", "space_group": "P2_1/c", "share_of_atoms": 0.333, "formation_energy_eV_per_atom": -3.742, "structure_is_from": "the Materials Project"}], "energy_above_that_mixture_meV_per_atom": 74}, "structure": {"cell": {"a": 5.7, "c": 11.068}, "sites": [["Ba", "2b", 0, 0, 0], ["U", "2c", "1/3", "2/3", 0.25], ["Zr", "2d", "2/3", "1/3", 0.25], ["O", "12i", 0.0027, 0.3832, 0.15]], "relaxed_in": "r²SCAN", "before_relaxation": {"source": "a calculated one from the Alexandria database", "space_group": "P-31c", "cell": {"a": 5.742, "c": 11.25}, "sites": [["Ba", "2b", 0, 0, 0], ["U", "2c", "1/3", "2/3", 0.25], ["Zr", "2d", "2/3", "1/3", 0.25], ["O", "12i", 0.0043, 0.3837, 0.1505]]}}, "notes_on_the_results": {"notes": ["Through its 6 O, Ba shares corners with 6 U and 6 Zr. Through its 6 O, U shares edges with 3 Zr, and corners with 6 Ba. Through its 6 O, Zr shares edges with 3 U, and corners with 6 Ba.", "No moments survive from a start with parallel spins.", "The band gap is indirect, from a point near k = (0.66, −0.33, 0.04) to Γ. The least direct gap lies at Γ. Here k is in the reciprocal axes of the conventional cell."]}, "run_times": {"relaxation_and_ground_state": ["The learned potential PET-OMat, first guess at the structure, which DFT may not use (18 atoms): 12 s on 4 vCPUs (AMD EPYC).", "r²SCAN single point, 3 runs (18 atoms): from 15 s (32 k-points) to 31 s (150 k-points) on 4 vCPUs (Intel Xeon), summing to 69 s.", "r²SCAN relaxation (18 atoms, 32 k-points, 6 steps): 63 s on 4 vCPUs (Intel Xeon).", "r²SCAN single point with band energies, 2 runs (18 atoms, 32 k-points): 20 s (bands at 16 k-points) and 25 s (bands at 36 k-points) on 4 vCPUs (Intel Xeon).", "r²SCAN single point with band energies (18 atoms, 32 k-points, bands at 42 k-points): 10 s on 16 vCPUs (Intel Xeon).", "r²SCAN+SOC single point with band energies, 2 runs (18 atoms, 32 k-points): 17 s (bands at 9 k-points) and 20 s (with a search for the band edges over many further k-points) on 16 vCPUs (Intel Xeon).", "Together these used 25 vCPU-minutes."]}}